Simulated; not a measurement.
{"formula": "IrPS", "space_group": "Pca2_1", "property": "relaxed structure and formation energy", "method": {"name": "r²SCAN", "program": "our DFT code", "known_error": "On compounds other than oxides and halides in our tests, it missed measured formation enthalpies by 0.06 eV per atom and volumes by 1.6% on average. Its competing phases and elements may have used any of our builds. Put on one zero, their energies agreed within 0.13 meV per atom in nine of ten, but about one magnetic run in fifty ended in another state."}, "notes": ["A learned potential took the relaxation's first steps, and DFT finished it. No distortion of lower symmetry was looked for, except any that an order of spins or orbitals brings, so the crystal may be unstable against one.", "The values with spin–orbit coupling rest on a further run, with no atom moved. All the others leave it out. In our tests on six compounds, our DFT code and VASP differed by 0.01 eV per atom on average in the coupling's effect on the formation energy.", "The hull is built from a list of measured and predicted phases of these elements, in the same method. Most of those were relaxed by a learned potential and then loosely by DFT, which in a few left the potential's cell as it was.", "In our tests the cohesive energies of 22 transition metals missed by 0.4 eV per atom on average, and a compound carries its elements' errors in proportion.", "The formation energy is relative to fcc Ir, black P (measured enthalpies usually start from red P or else from white P, which lies higher) and orthorhombic S₈.", "The gap in r²SCAN is typically 20 to 30% too narrow, by our tests.", "With spin–orbit coupling a gap in r²SCAN is usually too narrow, so it needn't be nearer the real one than the gap without."], "values": {"formation_energy_eV_per_atom": -0.886, "energy_above_hull_meV_per_atom": 0, "cohesive_energy_eV_per_atom": 5.37, "band_gap_eV": 1.93, "gap_is_direct": false, "least_direct_gap_eV": 2.68, "density_g_per_cm3": 9.3, "volume_Å3_per_atom": 15.19, "magnetic_order": "none", "formation_energy_with_spin_orbit_eV_per_atom": -0.874, "band_gap_with_spin_orbit_eV": 1.83, "least_direct_gap_with_spin_orbit_eV": 2.52, "dimensions_of_bonding": 3, "is_polar": true, "nearest_neighbours_Å": {"P–S": 2.18, "Ir–P": 2.33}, "neighbours": {"Ir": "3 P (2 at 2.33 and 1 at 2.34 Å) and 3 S (2 at 2.42 and 1 at 2.43 Å) [IrP₃S₃ octahedron, angles 84 to 96°]", "P": "1 S at 2.18 Å and 3 Ir (2 at 2.33 and 1 at 2.34 Å)", "S": "1 P at 2.18 Å and 3 Ir (2 at 2.42 and 1 at 2.43 Å)"}, "shortest_distances_of_other_pairs_Å": {"Ir–Ir": 3.94}, "lowest_mixture_of_other_formulas": [{"formula": "IrP2", "space_group": "P2_1/c", "share_of_atoms": 0.5, "formation_energy_eV_per_atom": -0.829, "structure_is_from": "the Materials Project"}, {"formula": "IrS2", "space_group": "Pnma", "share_of_atoms": 0.5, "formation_energy_eV_per_atom": -0.52, "structure_is_from": "the Materials Project"}], "energy_above_that_mixture_meV_per_atom": -212}, "measured": ["Measured on IrPS (pyrite type): density 9.4 g/cm³ (298 K, X-ray density)."], "structure": {"cell": {"a": 5.666, "b": 5.691, "c": 5.652}, "sites": [["Ir", "4a", 0.008, 0.2417, 0], ["P", "4a", 0.112, 0.1337, 0.3848], ["S", "4a", 0.1095, 0.642, 0.105]], "relaxed_in": "r²SCAN", "before_relaxation": {"source": "a calculated one from the Open Quantum Materials Database", "space_group": "Pca2_1", "cell": {"a": 5.687, "b": 5.709, "c": 5.674}, "sites": [["Ir", "4a", 0.0073, 0.2425, 0], ["P", "4a", 0.1124, 0.1337, 0.3847], ["S", "4a", 0.1094, 0.642, 0.1052]]}}, "notes_on_the_results": {"notes": ["Through its 3 S, Ir shares corners with 6 Ir (Ir–S–Ir 114 to 115°). That count leaves out P.", "Another structure of this formula, one from the Materials Project in space group P2_13, lies 14 meV per atom above the crystal.", "The relaxed crystal is itself among the listed phases, one built by analogy with a form of IrSbS.", "No moments survive from a start with parallel spins.", "The band gap is indirect, from a point near k = (0.4, 0.5, 0) to Γ. The least direct gap lies at a point near k = (0.32, 0.46, 0). Here k is in the reciprocal axes of the conventional cell."]}, "run_times": {"relaxation_and_ground_state": ["The learned potential PET-MAD, first guess at the structure, which DFT may not use (12 atoms): 11 s on 4 vCPUs (AMD EPYC).", "Our DFT code, r²SCAN single point, 3 runs (12 atoms): from 9 s (36 k-points) to 17 s (200 k-points) on 4 vCPUs (AMD EPYC), summing to 42 s.", "Our DFT code, r²SCAN relaxation (12 atoms, 54 k-points, 6 steps): 19 s on 4 vCPUs (AMD EPYC).", "Our DFT code, r²SCAN single point with band energies, 4 runs (12 atoms, 54 k-points): from 11 s (bands at 10 k-points) to 23 s (bands at 85 k-points) on 4 vCPUs (AMD EPYC), summing to 67 s.", "Our DFT code, r²SCAN+SOC single point with band energies, 2 runs (12 atoms, 36 k-points): 12 s (with a search for the band edges over many further k-points) and 13 s (bands at 16 k-points) on 16 vCPUs (AMD EPYC).", "Together these used 16 vCPU-minutes."]}}